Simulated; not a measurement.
{"property": "migration barrier of a dopant or an impurity", "host": "Si", "host_structure": "diamond-cubic", "guest": "Zr", "defect": "interstitial Zr", "charge": 0, "unpaired_electrons": 2, "choice_of_charge": "A rough first look in r²SCAN tried the charges +2, +1 and 0. This one was taken as the lowest of those over part of the gap. It needn't be the stable one at a given Fermi level.", "definition": "The highest point of the lowest path that was found on which the guest can travel without end in at least one direction, counted from the defect's lowest form (a form is a relaxed local minimum), at a fixed charge and spin. As for diffusion in equilibrium, the path needn't pass through that form, though a guest that starts there has to get out of it first. The guest may take a host atom's site while that atom stays beside it (within 3.3 Å for the lowest form, unless the path has a lower one, and about 4.7 Å on the way, or 0.3 Å more in the larger cell). It leaves out the energy to form the defect, and any trapping at others.", "method": "Plane-wave PAW DFT in our DFT code, on the host's r²SCAN lattice, with the supercell fixed and all atoms free. Forms were relaxed from many starts and joined by climbing-image elastic bands, in r²SCAN at 420 eV, in 64 sites with 2×2×2 k-points. The search then went on from its low forms and hops in 216 sites with one mean-value k-point. In all it took 106 relaxations and 67 bands in r²SCAN. r²SCAN's barrier is from single points on the deciding structures, at 520 eV with 2×2×2 k-points. HSE06's adds to each of those the change from r²SCAN to HSE06 in the 64-site cell, where both relaxed the forms and the bands. HSE06 had no search of its own. The number of unpaired electrons was held, and a path on which it changes could be lower. There is no zero-point, thermal, spin–orbit or added dispersion term.", "known_errors": "Against measured barriers of interstitials, r²SCAN missed 13 in covalent semiconductors, mostly silicon, by 0.11 eV on average (at worst 0.75 too low); 5 of H, Li and He in TiO₂, SnO₂ and In₂O₃ by 0.42 eV on average (at worst 1.15 too low); and 10 loosely measured ones, most in nitrides, by 0.43 eV on average (at worst 1.15 too low). HSE06 did about as well. None was of a halogen or in HfO₂, ZrO₂ or Al₂O₃, and a measured barrier can include trapping or be along a harder direction. The search can miss a lower form or path. A second one, with other random starts and twice the effort, moved 3 of 97 barriers by over 0.1 eV. VASP, on the same structures, came within 0.02 eV of 18 r²SCAN barriers of closed-shell defects in hosts with a gap, on average, and 0.11 at worst.", "doubts": ["Some of these results are doubtful; see the notes after them."], "migration_barrier_eV": {"r2SCAN": 2.33, "HSE06": 2.42}, "r2SCAN_barrier_is_for_travel": "in all three dimensions", "directions": {"about": "These are r²SCAN's as relaxed, and those by extent count from form A. Directions and planes are in the conventional cell, and stand for their equivalents, which together may span more dimensions than one path does. All but the lowest had a lighter search, and so are upper bounds.", "r2SCAN_barriers_by_extent_of_travel_eV": {"in all three dimensions": 2.31}}, "path": {"about": "Structures and energies here are r²SCAN's as relaxed, before the final single points, and energies count from form A. A letter stands for all of a form's copies by symmetry, and a hop may be taken either way. Up to five of the lowest forms are listed, with those on the path. Other atoms than those named may lie well off their sites.", "forms": {"A": {"r2SCAN_energy_eV": 0.0, "is": "Zr between the sites. Nearest to the guest are 4 Si at 2.49 to 2.53 Å and 6 Si at 2.78 to 2.83 Å."}, "B": {"r2SCAN_energy_eV": 2.08, "is": "Zr between the sites, with a displaced Si atom 2.7 Å from it. Nearest to the guest are 2 Si at 2.67 Å and 6 Si at 2.97 to 2.99 Å."}}, "hops": [{"hop": 1, "between": ["A", "A"], "largest_moves": "Zr by 2.4 Å", "r2SCAN_energies_along_it_eV": [0.0, 0.76, 2.31, 1.22, 0.32, 0.0], "is_the_highest": true, "its_moments_or_occupations_change_on_the_way": true}], "a_sequence_of_hops_that_repeats": [1], "at_the_highest_saddle": "Nearest to the guest are 6 Si at 2.54 to 2.61 Å."}, "other_spins_with_energies_over_this_lowest_form": [{"unpaired_electrons": 0, "is_a_closed_shell": true, "lowest_form_eV": {"r2SCAN": 0.08, "HSE06": 0.09}, "top_of_its_path_eV": {"r2SCAN": 2.37, "HSE06": 2.34}}], "r2SCAN_as_relaxed_by_sites_in_the_supercell_eV": {"64": 2.38, "216": 2.31, "64, for the larger cell's form and saddle": 2.38}, "structures": {"about": "The cells are the host's r²SCAN ones. The atoms are those within 4.5 Å of the guest, in Å from it, as r²SCAN relaxed them. The saddle needn't lie beside the lowest form.", "space_group": "Fd-3m (227)", "conventional_cell_ang": [[5.444, 0.0, 0.0], [0.0, 5.444, 0.0], [0.0, 0.0, 5.444]], "supercell_ang": [[0.0, -16.332, 0.0], [-16.332, 0.0, 0.0], [0.0, 0.0, -16.332]], "lowest_form": ["Zr 0.00 0.00 0.00", "Si -1.45 -1.43 1.43", "Si -1.47 1.44 -1.44", "Si 1.44 -1.49 -1.45", "Si 1.44 1.46 1.48", "Si 2.78 0.02 -0.02", "Si 0.01 0.01 -2.79", "Si 0.01 2.79 -0.01", "Si 0.01 -2.83 -0.04", "Si 0.01 0.04 2.83", "Si -2.83 0.02 -0.01"], "highest_saddle": ["Zr 0.00 0.00 0.00", "Si 0.96 0.60 2.27", "Si -0.96 2.27 0.60", "Si 0.95 -2.27 -0.60", "Si -0.95 -0.60 -2.27", "Si 2.33 -0.83 0.83", "Si -2.33 0.83 -0.83", "Si 1.99 1.98 -1.98", "Si -1.99 -1.98 1.98", "Si 0.63 3.42 -0.69", "Si -0.63 -0.69 3.42", "Si -0.63 -3.43 0.68", "Si 0.63 0.68 -3.43", "Si 3.44 0.64 -0.64", "Si -3.44 -0.64 0.64"]}, "notes_on_the_results": {"doubts": ["At the lowest form or the saddle a carrier is only weakly bound, and spreads over much of the supercell."]}, "warnings_in_any_run_including_those_set_aside": {"cutoff_below_recommended": "The cutoff of 420 eV is below the recommended 500 eV.", "changed_orbitals": "An atom's p, d or f electrons moved to other orbitals or atoms between two SCF runs.", "lost_moment": "An atom or the cell lost its initial magnetic moment.", "changed_spin": "The magnetic moment of an atom or the cell changed by 0.1 Bohr magnetons between two SCF runs.", "neb_electronic_states": "The barrier may be based on energies from two different electronic states.", "neb_end_point": "The last end point has a residual force of 0.0645 eV/Å, so the barrier from this end point is underestimated.", "gap_may_close": "The band gap may be spurious or overestimated because this calculation uses exact exchange with too few k-points.", "excitonic_instability": "This calculation may have missed a lower-energy state that has a band gap or unpaired electrons."}, "run_times": ["a first look at one charge, with several r²SCAN relaxations side by side, in our DFT code (65 atoms): 292 s on 16 vCPUs (AMD EPYC).", "a stretch of the search, which is many r²SCAN relaxations and elastic bands, in our DFT code, 7 runs (65 to 217 atoms): 170 to 6,994 s each on 16 vCPUs (AMD EPYC).", "r²SCAN single point, in our DFT code, 7 runs (65 atoms): 14 to 68 s each on 16 vCPUs (AMD EPYC).", "a stretch of the search, which is many r²SCAN relaxations and elastic bands, in our DFT code (217 atoms): 3,401 s on 32 vCPUs (AMD EPYC).", "r²SCAN single point, at the higher cutoff and on the finer mesh, in our DFT code, 5 runs (217 atoms): 146 to 408 s each on 16 vCPUs (AMD EPYC).", "relaxations in r²SCAN and then in HSE06, in our DFT code, 2 runs (65 atoms): 132 to 355 s each on 16 vCPUs (AMD EPYC).", "elastic bands in r²SCAN and then in HSE06, with their ends' relaxations, in our DFT code, 3 runs (65 atoms): 750 to 1,084 s each on 16 vCPUs (AMD EPYC).", "elastic bands in r²SCAN and then in HSE06, with their ends' relaxations, in our DFT code (65 atoms): 1,003 s on 32 vCPUs (AMD EPYC).", "HSE06 single point, in our DFT code, 2 runs (65 atoms): 95 to 231 s each on 16 vCPUs (AMD EPYC).", "r²SCAN single points that test a closed shell against spin-polarised states, in our DFT code (217 atoms): 558 s on 16 vCPUs (AMD EPYC).", "r²SCAN and HSE06 single points that test a closed shell against spin-polarised states, in our DFT code, 2 runs (65 atoms): 936 to 940 s each on 16 vCPUs (AMD EPYC)."]}